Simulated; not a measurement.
{"formula": "SrCa3Pd", "space_group": "Amm2", "property": "electric field gradients and quadrupole couplings", "method": {"name": "r²SCAN", "program": "our DFT code", "known_error": "In our tests on 74 crystals, 83 quadrupole couplings of various elements lay typically 10% from the measured ones, and within 25% four times in five, though small ones can be far off."}, "notes": ["The gradients are for atoms at rest. Vzz is the tensor's principal value of largest size. A coupling is the size of eQVzz/h, for the isotope's tabulated quadrupole moment Q (Stone, IAEA, INDC(NDS)-0833, 2021). A site's number counts its element's sites in the structure's order."], "caution": "Some of these results are doubtful; see the notes after them.", "values": {"sites": {"Sr1": {"Vzz_1e21_V_per_m2": -2.96, "asymmetry": 0.98, "isotope": "87Sr", "quadrupole_coupling_size_MHz": 21.8, "highest_NQR_line_MHz": 3.34}, "Sr2": {"Vzz_1e21_V_per_m2": -2.39, "asymmetry": 0.48, "isotope": "87Sr", "quadrupole_coupling_size_MHz": 17.6, "highest_NQR_line_MHz": 2.88}, "Ca1": {"Vzz_1e21_V_per_m2": -1.15, "asymmetry": 0.01, "Vzz_axis": "along c (towards a neighbouring Pd)", "isotope": "43Ca", "quadrupole_coupling_size_MHz": 1.14, "highest_NQR_line_MHz": 0.243}, "Ca2": {"Vzz_1e21_V_per_m2": 1.48, "asymmetry": 0.01, "Vzz_axis": "along a", "isotope": "43Ca", "quadrupole_coupling_size_MHz": 1.46, "highest_NQR_line_MHz": 0.313}, "Ca3": {"Vzz_1e21_V_per_m2": 1.88, "asymmetry": 0.2, "Vzz_axis": "at 83° to its shortest bond (to Pd)", "isotope": "43Ca", "quadrupole_coupling_size_MHz": 1.86, "highest_NQR_line_MHz": 0.396}, "Ca4": {"Vzz_1e21_V_per_m2": 1.91, "asymmetry": 0.02, "Vzz_axis": "at 85° to its shortest bond (to Pd)", "isotope": "43Ca", "quadrupole_coupling_size_MHz": 1.88, "highest_NQR_line_MHz": 0.403}, "Pd1": {"Vzz_1e21_V_per_m2": 1.41, "asymmetry": 0.7, "isotope": "105Pd", "quadrupole_coupling_size_MHz": 22.5, "highest_NQR_line_MHz": 6.26}, "Pd2": {"Vzz_1e21_V_per_m2": -5.07, "asymmetry": 0.72, "isotope": "105Pd", "quadrupole_coupling_size_MHz": 81.0, "highest_NQR_line_MHz": 22.4}}}, "structure": {"cell": {"a": 8.069, "b": 3.965, "c": 23.211}, "sites": [["Sr", "2a", 0, 0, 0], ["Sr", "2a", 0, 0, 0.2544], ["Ca", "2b", 0.5, 0, 0.0159], ["Ca", "2b", 0.5, 0, 0.7567], ["Ca", "4c", 0.2527, 0, 0.6254], ["Ca", "4c", 0.2587, 0, 0.3873], ["Pd", "2a", 0, 0, 0.8627], ["Pd", "2b", 0.5, 0, 0.1553]], "relaxed_in": "r²SCAN", "starting_structure": "a calculated one from the Alexandria database"}, "ground_state": {"method": "r²SCAN", "program": "our DFT code", "energy_above_hull_meV_per_atom": 45, "magnetic_order": "none"}, "notes_on_the_results": {"notes": ["The gradient at Pd1 and Pd2 is what is left of large parts that cancel. In our repeats of gradients over 0.3 × 10²¹ V/m² that passed our other checks, our DFT code's and VASP's sizes differed by over a quarter at 3 of 36 sites of Pd and 12 of 55 of Pt.", "At Sr1, Sr2, Pd1 and Pd2, a coarser mesh of k-points may change the gradient by up to a quarter, or by 0.04 × 10²¹ V/m² where it is small.", "Where the asymmetry is near 1, Vzz's sign and axis say little."]}, "run_times": {"this_property": ["Our DFT code, r²SCAN single point with electric field gradients, 2 runs (10 atoms): 17 s (640 k-points) and 49 s (1,260 k-points) on 16 vCPUs."]}}